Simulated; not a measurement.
{"series": "Exchange of hydroxide, oxide or water for H₂O₂, to give Nb(V) with n × peroxide, at a net charge of −1", "what_changes": "the number of ligands, n", "about": "These values are gathered from the members' own records, and the series may have further members that aren't given here. A pair of members is compared in the methods that have both. The methods disagree on it if two put it in opposite orders, each by more than any stated margin, and it's otherwise too close to tell if one is within that margin. Signs are counted likewise. A percentage is null where the mean size is within the margin. Agreement between methods doesn't show that they're right.", "quantities": [{"quantity": "log₁₀ K of exchange, with 12 outer waters", "methods_and_checks": ["Single points in def2-TZVPD and SMD water, with any CCSD(T) in a local approximation (DLPNO) and near its basis limit, on B3LYP-D4's structures and vibrations of the lowest forms that a learned potential proposed, at 25 °C. Any CCSD(T) has ωB97M-V's outer waters. All methods share their arrangements, which scatter by about 6 kJ/mol a solute, so small differences between members may be chance. We found too few measured constants of this sort to check it. As a rough guide, this is the check of our binding constants. Against 553 binding constants that were measured, or follow from measured constants, ωB97M-V's values with 12 outer waters were 2.5 powers of ten off on average (50% of their mean size), with a mean error of +1.8.", "The local approximation can err more for a metal's oxo ions than for other species. On seven such reactions it was within 0.04 eV of canonical CCSD(T) for four, and off by 1.0, 2.2 and 2.3 powers of ten for the rest, the last being for HMnO₄'s pKa with no outer waters, which it puts at −2.0 against the canonical −4.3 (about 50% off)."], "members": [{"member": "n = 1", "note": "[NbO(OH)₄(H₂O)]⁻ + H₂O₂ ⇌ [NbO(O₂)(OH)₂(H₂O)₂]⁻ + H₂O.", "ωB97M-V": 7.3, "PBE0-D3(BJ)": 7.2, "r²SCAN-D4": 8.3}, {"member": "n = 2", "note": "[NbO(O₂)(OH)₂(H₂O)₂]⁻ + H₂O₂ ⇌ [NbO(O₂)₂(H₂O)₂]⁻ + 2 H₂O.", "ωB97M-V": 5.4, "PBE0-D3(BJ)": 7.2, "r²SCAN-D4": 6.3, "CCSD(T)": 7.0}, {"member": "n = 3", "note": "[NbO(O₂)₂(H₂O)₂]⁻ + H₂O₂ ⇌ [Nb(O₂)₃(H₂O)₂]⁻ + H₂O.", "ωB97M-V": 3.1, "PBE0-D3(BJ)": 2.3, "r²SCAN-D4": 3.6, "CCSD(T)": 3.8}]}, {"quantity": "log₁₀ K of exchange, with no outer waters", "methods_and_checks": ["Single points in def2-TZVPD and SMD water, with any CCSD(T) in a local approximation (DLPNO) and near its basis limit, on B3LYP-D4's structures and vibrations of the lowest forms that a learned potential proposed, at 25 °C. Each species' form was chosen by ωB97M-V, allowing for outer waters, and so needn't be its lowest without them, or in another method. We found too few measured constants of this sort to check it. As a rough guide, this is the check of our binding constants. Against 553 binding constants that were measured, or follow from measured constants, ωB97M-V's values with no outer waters were 9.3 powers of ten off on average (185% of their mean size), with a mean error of +9.3.", "The local approximation can err more for a metal's oxo ions than for other species. On seven such reactions it was within 0.04 eV of canonical CCSD(T) for four, and off by 1.0, 2.2 and 2.3 powers of ten for the rest, the last being for HMnO₄'s pKa with no outer waters, which it puts at −2.0 against the canonical −4.3 (about 50% off)."], "members": [{"member": "n = 1", "note": "[NbO(OH)₄(H₂O)]⁻ + H₂O₂ ⇌ [NbO(O₂)(OH)₂(H₂O)₂]⁻ + H₂O.", "ωB97M-V": 5.6, "PBE0-D3(BJ)": 5.6, "r²SCAN-D4": 7.3, "LC-ωPBE-D3(BJ)": 5.1}, {"member": "n = 2", "note": "[NbO(O₂)(OH)₂(H₂O)₂]⁻ + H₂O₂ ⇌ [NbO(O₂)₂(H₂O)₂]⁻ + 2 H₂O.", "ωB97M-V": 4.8, "PBE0-D3(BJ)": 5.6, "r²SCAN-D4": 5.8, "LC-ωPBE-D3(BJ)": 5.0, "CCSD(T)": 6.3}, {"member": "n = 3", "note": "[NbO(O₂)₂(H₂O)₂]⁻ + H₂O₂ ⇌ [Nb(O₂)₃(H₂O)₂]⁻ + H₂O.", "ωB97M-V": 3.0, "PBE0-D3(BJ)": 2.7, "r²SCAN-D4": 4.7, "LC-ωPBE-D3(BJ)": 2.4, "CCSD(T)": 3.7}]}, {"quantity": "the product's shortest bond from the centre to that ligand, in Å", "methods_and_checks": ["B3LYP-D4 in C-PCM water, with no outer waters. Each species' form was chosen by ωB97M-V, allowing for outer waters, and so needn't be its lowest without them, or in another method."], "members": [{"member": "n = 1", "note": "In [NbO(O₂)(OH)₂(H₂O)₂]⁻.", "B3LYP-D4": 2.003}, {"member": "n = 2", "note": "In [NbO(O₂)₂(H₂O)₂]⁻.", "B3LYP-D4": 1.996}, {"member": "n = 3", "note": "In [Nb(O₂)₃(H₂O)₂]⁻.", "B3LYP-D4": 1.983}]}]}